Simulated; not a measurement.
{"formula": "Cs3AuO", "space_group": "P6_3/mmc", "property": "effective masses", "method": {"name": "r²SCAN+rVV10 without spin–orbit coupling or phonons, as the bare bands' conductivity masses, averaged over each edge's carriers at 300 K", "program": "The DFT code and BoltzTraP2 26.3.1", "known_error": "We have no test on bands as narrow as its holes', whose masses depend strongly on the functional, and whose real carriers often hop as small polarons, while in our tests the electrons' masses of 12 semiconductors were 8% off HSE06's."}, "notes": ["A carrier's mass is the harmonic mean over directions.", "The distance to the next band is the least at one k-point, among the states within 0.1 eV of the edge.", "Spin–orbit coupling on its heavy atoms can change the masses markedly.", "The remaining notes are on the crystal's structure and ground state.", "In our tests on compounds of Rh, Ir, Pd, Pt or Au with oxygen or a halogen, the gap in r²SCAN+rVV10 was typically 30 to 50% narrower than HSE06's, which may itself be too wide."], "caution": "The crystal's structure or ground state is in some doubt; see the notes after the results.", "values": {"electron_mass_mₑ": 0.52, "electron_masses_by_direction_mₑ": {"in the ab plane": 0.39, "along c": 1.6}, "electron_density_of_states_mass_mₑ": 1.3, "effective_density_of_conduction_states_at_300_K_per_cm3": 3.9e+19, "conduction_bottom_at": "M", "distance_to_the_next_conduction_band_eV": 0.34, "hole_mass_mₑ": 14, "hole_masses_by_direction_mₑ": {"in the ab plane": 15, "along c": 14}, "hole_density_of_states_mass_mₑ": 16, "effective_density_of_valence_states_at_300_K_per_cm3": 1.6e+21, "valence_top_at": "K", "distance_to_the_next_valence_band_eV": 0.0}, "structure": {"cell": {"a": 7.7, "c": 6.928}, "sites": [["Cs", "6h", 0.8376, 0.6752, 0.25], ["Au", "2c", "1/3", "2/3", 0.25], ["O", "2a", 0, 0, 0]], "relaxed_in": "r²SCAN+rVV10", "starting_structure": "a measured one from the Crystallography Open Database"}, "ground_state": {"method": "r²SCAN+rVV10", "program": "dft", "energy_above_hull_meV_per_atom": 0, "magnetic_order": "none"}, "notes_on_the_results": {"notes": ["The valence band comes within 0.02 eV of its top at M too.", "The remaining notes are on the crystal's structure and ground state.", "Its volume ends 5% smaller than in the measured structure from which it began, which is beyond the usual error."]}, "run_times": {"this_property": ["r²SCAN+rVV10 single point with band energies, 2 runs (10 atoms, 36 k-points): 12 s (bands at 24 k-points) and 20 s (bands at 29 k-points) on 4 vCPUs.", "r²SCAN+rVV10 single point with band energies, 4 runs (10 atoms, 36 k-points): from 11 s (bands at 208 k-points) to 19 s (bands at 320 k-points) on 16 vCPUs (AMD EPYC), summing to 60 s.", "BoltzTraP2, band interpolation and Boltzmann transport (10 atoms, 8 bands, 344 irreducible k-points): 12 s on 4 vCPUs (Intel Xeon).", "Together these used 19 vCPU-minutes."]}}